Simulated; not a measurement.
{"formula": "Sr2FePtO6", "space_group": "C2/m", "property": "relaxed structure and formation energy", "method": {"name": "r²SCAN+U (U = 2.5 eV on Fe)", "program": "our DFT code", "known_error": "On oxides and halides with a U in our tests, it missed measured formation enthalpies by 0.03 eV per atom and volumes by 1% on average. Its competing phases and elements may have used any of our builds. Put on one zero, their energies agreed within 0.13 meV per atom in nine of ten, but about one magnetic run in fifty ended in another state."}, "notes": ["A learned potential took the relaxation's first steps, and DFT finished it. No distortion of lower symmetry was looked for, except any that an order of spins or orbitals brings, so the crystal may be unstable against one.", "The values with spin–orbit coupling rest on a further run, with no atom moved and the spins started along c. All the others leave it out. In our tests on six compounds, our DFT code and VASP differed by 0.01 eV per atom on average in the coupling's effect on the formation energy.", "The hull is built from a list of measured and predicted phases of these elements, in the same method. Most of those were relaxed by a learned potential and then loosely by DFT, which in a few left the potential's cell as it was.", "The energies of the metals with a U, and of O₂, F₂ and Cl₂, each have a shift that is fitted to measured formation enthalpies.", "The states at the Fermi level are averaged over about 0.1 eV.", "A label such as O1 counts that element's sites, in the structure's order.", "The formation energy is relative to fcc Sr (ferromagnetic in r²SCAN, unlike the real metal; the moments lower that metal by about 8 meV per Sr atom), Fe's fitted energy, fcc Pt and O₂'s fitted energy.", "The magnetic orders were compared without spin–orbit coupling, which is strong on Pt, and can change which is lowest.", "r²SCAN+U can choose the wrong magnetic order, or give one to a crystal that really has none."], "caution": "Some of these results are doubtful; see the notes after them.", "values": {"formation_energy_eV_per_atom": -2.027, "energy_above_hull_meV_per_atom": 0, "band_gap_eV": 0.0, "states_at_fermi_level_per_eV_per_atom": 0.39, "unenhanced_sommerfeld_coefficient_mJ_per_K2_per_mol_of_atoms": 0.93, "density_g_per_cm3": 7.11, "volume_Å3_per_atom": 12.19, "magnetic_order": "ferrimagnetic", "kind_of_order_is_decided_in_this_method": true, "net_moment_μB_per_formula_unit": 0.99, "formation_energy_with_spin_orbit_eV_per_atom": -2.047, "band_gap_with_spin_orbit_eV": 0.0, "states_at_fermi_level_with_spin_orbit_per_eV_per_atom": 0.43, "dimensions_of_bonding": 3, "is_polar": false, "nearest_neighbours_Å": {"Fe–O": 1.98, "Pt–O": 1.98, "Sr–O": 2.52}, "neighbours": {"Sr": "12 O at 2.52 to 3.09 Å [SrO₁₂ cuboctahedron]", "Fe": "6 O (2 at 1.98 and 4 at 1.99 Å) [FeO₆ octahedron]", "Pt": "6 O at 1.98 Å [PtO₆ octahedron]", "O1": "1 Pt at 1.98 Å, 1 Fe at 1.98 Å (Pt–O–Fe 163°) and 4 Sr (1 at 2.52, 2 at 2.79 and 1 at 3.09 Å)", "O2": "1 Pt at 1.98 Å, 1 Fe at 1.99 Å (Pt–O–Fe 167°) and 4 Sr at 2.62 to 2.95 Å"}, "shortest_distances_of_other_pairs_Å": {"Sr–Pt": 3.39, "Sr–Fe": 3.4, "Sr–Sr": 3.91, "Fe–Pt": 3.92}, "lowest_mixture_of_other_formulas": [{"formula": "SrFeO3", "space_group": "Pm-3m", "share_of_atoms": 0.5, "formation_energy_eV_per_atom": -2.236, "structure_is_from": "the Materials Project"}, {"formula": "SrPtO3", "space_group": "Cmcm", "share_of_atoms": 0.5, "formation_energy_eV_per_atom": -1.81, "structure_is_by_analogy": true}], "energy_above_that_mixture_meV_per_atom": -4}, "structure": {"cell": {"a": 9.63, "b": 5.547, "c": 5.613, "beta": 125.58}, "sites": [["Sr", "4i", 0.2499, 0, 0.7477], ["Fe", "2a", 0, 0, 0], ["Pt", "2d", 0, 0.5, 0.5], ["O", "4i", 0.2502, 0, 0.1976], ["O", "8j", 0.0278, 0.2503, 0.2788]], "relaxed_in": "r²SCAN+U (U = 2.5 eV on Fe)", "before_relaxation": {"source": "a calculated one, made by putting other elements into a structure from the Materials Project or the Crystallography Open Database and relaxing it with the learned potential PET-OMat", "space_group": "R-3", "cell": {"a": 5.654, "c": 13.629}, "sites": [["Sr", "6c", 0, 0, 0.2501], ["Fe", "3a", 0, 0, 0], ["Pt", "3b", 0, 0, 0.5], ["O", "18f", 0.0017, 0.4468, 0.25]]}}, "notes_on_the_results": {"notes": ["The crystal's relaxation began in space group R-3 with 10 atoms in the primitive cell, and didn't keep that symmetry.", "Through its 12 O, Sr shares faces with 6 Sr, 4 Fe and 4 Pt, and corners with 12 Sr. Through its 6 O, Fe shares faces with 8 Sr, and corners with 6 Pt. Through its 6 O, Pt shares faces with 8 Sr, and corners with 6 Fe.", "Another structure of this formula, one from Alexandria in space group P2_1/c, is level with the crystal, and has nearly the same volume.", "Occupations of the d shells' natural orbitals, out of 1 for each spin, with U = 2.5 eV on Fe: Fe, majority 1.00 × 3, 0.97 × 2 and minority 0.23 × 2, 0.14 × 2, 0.13.", "The electrons with a U may settle in several states, and this is the lowest that a search found in this cell.", "Its Fermi level lies about 0.4 eV below a gap of about 1.2 eV, with 2 holes between them for every 20 atoms.", "The crystal comes out as a metal with its U, which suits insulators: a U favours moments, and an order of charges or orbitals that would open a gap can be missed."]}, "run_times": {"relaxation_and_ground_state": ["Our DFT code, r²SCAN+U single point, 12 runs (10 atoms): from 10 s (162 k-points, light settings) to 27 s (98 k-points, spin-polarised, light settings) on 4 vCPUs (Intel Xeon), summing to 3.4 min.", "Our DFT code, r²SCAN+U single point, 13 runs (spin-polarised): from 13 s (20 atoms, 81 k-points, light settings) to 4.1 min (40 atoms, 256 k-points) on 16 vCPUs (Intel Xeon), summing to 11 min.", "Our DFT code, r²SCAN+U search for the lowest filling of the orbitals, 2 runs (10 atoms, 3×3×3 k-mesh, spin-polarised, light settings): 14 to 19 s each on 4 vCPUs (Intel Xeon).", "Our DFT code, r²SCAN+U search for the lowest filling of the orbitals (40 atoms, 8 k-points, spin-polarised, light settings): 28 s on 16 vCPUs (Intel Xeon).", "Our DFT code, r²SCAN+U relaxation, 9 runs (spin-polarised): from 26 s (10 atoms, 7×7×7 k-mesh, 6 steps) to 6.8 min (40 atoms, 84 k-points, 12 steps) on 16 vCPUs (Intel Xeon), summing to 31 min.", "Our DFT code, r²SCAN+U single point, 3 runs (10 atoms, spin-polarised, light settings): from 2.1 min (162 k-points) to 3.2 min (98 k-points) on 4 vCPUs (Intel Xeon), summing to 8.1 min.", "Our DFT code, r²SCAN+U single point with band energies, 2 runs (20 atoms, 405 k-points, spin-polarised): 73 s (bands at 436 k-points) and 89 s (bands at 23 k-points) on 16 vCPUs (Intel Xeon).", "Our DFT code, r²SCAN+U single point with density of states (20 atoms, 90 k-points, 720-point k-mesh for the density of states, spin-polarised): 48 s on 16 vCPUs (Intel Xeon).", "Our DFT code, r²SCAN+U+SOC single point with density of states (20 atoms, 90 k-points, 720-point k-mesh for the density of states): 5.4 min on 16 vCPUs (Intel Xeon).", "Together these used 14 vCPU-hours."]}}